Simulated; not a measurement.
{"step": "SiH2I2* → SiHI2* + H*", "covered_by": "CH2CHCH2*, 2 in the cell, or 1.7 a nm²", "face": "NiSi(111)", "about": "Part of a network of reactions for the thermal atomic layer deposition of NiSi on itself. The slab was cut from the crystal at rev-vdW-DF2's lattice (a = 5.156, b = 3.364, c = 5.600 Å), and is 8.2 Å thick, with its lowest 57% of atoms held and Ni and Si outermost. In rev-vdW-DF2 it had the lowest surface energy, by only 1 to 3%, of 39 endings of 9 low-index faces that aren't polar, each in its smallest cell, at chemical potentials midway between those of the film's equilibria with its two neighbouring solids. In rev-vdW-DF2's tests of this slab with Cl, CO and an adatom, a finer k-mesh than the energies' moved an energy of adsorption by up to 0.01 eV (0.8%), a wider cell (where the site was the same) by 0.009 eV (0.7%), and more held layers by 0.03 eV (2.3%), where the percentages are of those energies' mean size.", "method": "Plane-wave PAW DFT in our DFT code. rev-vdW-DF2 made the structures and vibrations, from starts that learned potentials proposed, and r²SCAN+rVV10, optB88-vdW and RPBE are single points on those structures. optB88-vdW is close kin to rev-vdW-DF2, so their agreement shows little. RPBE has no dispersion, so it binds large fragments too weakly, to the slab and to each other. A star marks what is adsorbed. Energies are electronic, with no zero-point energy unless they say so. PET-MAD ran with D3 dispersion. The slab is Ni42Si48, with its lowest 51 atoms held, in a cell of 1.16 nm² by 27.5 Å, with a dipole correction. Its k-mesh is 2×2 shifted for structures and 3×3 shifted for energies, which are extrapolated from a Gaussian smearing of 0.2 eV. Each energy had a search for lower electronic states. rev-vdW-DF2's also tested for a magnet, and the other methods have spin only where it found one. In a bond or a structure the slab's atoms are marked (s) and the layer's (l), and z is from the slab's highest atom under the layer alone. Atoms count as bonded within 1.22 times the sum of their covalent radii plus 0.1 Å, and hollows of different stacking aren't told apart. Wavenumbers are with the slab held still, so by the reduced mass the stretch of a bond to one of its atoms is too low, by up to about half where that atom is much the lighter. The layer is held still too, so the stretch of a heavy atom's bond to one of its light atoms can be several times too low. The layer's copies are spectators, and whatever the equation names is added to them. Every structure has that same count, which stay whole on the slab but are arranged anew, and its energy is taken against the layer alone, as its own search arranged it, which needn't be the lowest way. What is added can squeeze the spectators into the rest of a small cell, which can cost more than on a wide face at this coverage. Only a metal atom that is added, bare or in a complex, may bond to spectators, and not if one of its ligands is their like. Any other bond to one counts as another species, and so as another step. Whether such a layer would form, or last at a process's temperature, isn't tested here. Each reactant and product is at its lowest found, in a cell of its own with the whole layer. But SiH2I2* was sought by landing the free molecule, so a lower form may lie behind a barrier. A path may pass through such a form, and the values still count from the given one.", "the_layer_alone_in_rev-vdW-DF2": {"copies_by_their_bonds": {"C to 1 Si (×3)": 2}}, "search": "The learned potential PET-MAD began 18 scans and 40 guesses with the bonds half made, tried tops in 64 further arrangements of the spectators, and refined the lowest. DFT tried 3 of its lowest paths, and a lower one may exist. Moves between sites, of the spectators too, are taken to be faster than the step.", "known_errors": ["Against 15 barriers of small molecules on Ru, Rh, Ir and NiAl, derived from measurements (three are those of functionals that match molecular beams, one of them RPBE), the mean absolute error was 0.41 eV (46% of the mean size) in rev-vdW-DF2, 0.50 (55%) in r²SCAN+rVV10, 0.35 (39%) in optB88-vdW and 0.16 (18%) in RPBE. On average rev-vdW-DF2 put the 7 from the gas 0.56 eV (77%) too low, the 5 splittings on the surface 0.29 eV (31%) too low and the 3 recombinations 0.28 eV (22%) too high. In rev-vdW-DF2, 29 differences between them of over 0.2 eV (0.87 on average) were 58% off, and 86% had the right sign. So rev-vdW-DF2 missed our pass mark (0.2 eV and 25%, with differences under 50% off and 85% right in sign). RPBE met it. Trends between faces are barely tested. No measured case had a halogen, a precursor or a large ligand, or was on Mo or a silicide.", "That check is of clean faces. Among spectators only two values were checked, water's binding among O on Ru and CO's barrier to burning among O on Rh (with 0.44 of a layer, against the measured 0.5), and the mean absolute error was 0.18 eV (20% of the mean size) in rev-vdW-DF2, 0.33 (37%) in r²SCAN+rVV10, 0.18 (21%) in optB88-vdW and 0.27 (30%) in RPBE. These are too few for a pass.", "A lower arrangement may exist. A fragment that is no step's reactant has seldom had such a start.", "Of 161 random states and tops on covered faces, a search twice as long from another seed found one lower by over 0.1 eV for 29 (18%), by 1.12 eV at most, and only a higher one for 25. It found one for 1 of the 2 that had none.", "In 14 random cases with no spin in the narrower cells, VASP's r²SCAN+rVV10 gave the saddles' heights over their two ends within 0.008 eV of this program's on average (1.0% of their mean size), and 0.04 eV at worst."], "outcome": "On the lowest proposed path DFT found no saddle, and its start relaxed straight to the products. The top is no stationary point: DFT relaxed it with its reacting coordinates held where PET-MAD's path was highest, and with springs on any other bond within the adsorbate that was about to part.", "reaction_energy_eV": {"covered": {"rev-vdW-DF2": -1.36, "r²SCAN+rVV10": -1.51, "optB88-vdW": -1.28, "RPBE": -1.15, "range": "0.36 eV, 27% of their mean size (0.23 eV without RPBE)", "signs": "agree"}, "clean": {"rev-vdW-DF2": -1.38, "r²SCAN+rVV10": -1.54, "optB88-vdW": -1.3, "RPBE": -1.2}}, "entrance": "PET-MAD pressed the molecule through the layer onto the slab and lifted it off in several ways, and DFT relaxed only the highest point of the lowest one or two, with the height of its centre held and springs that keep its bonds from stretching far, which can raise it. A point whose layer then moved by over 0.8 Å is passed over, so the easiest way in may be lower. It lay 3.5 Å from the slab, and at -0.42 eV against the free molecule in rev-vdW-DF2. So no clear barrier over the gas was seen, but the potential may hide one further in.", "in_rev-vdW-DF2": {"apart": {"SiH2I2*": "no bond to the slab", "H*": "H to 1 Si", "SiHI2*": "Si to 1 Ni and 1 Si; I to 1 Si"}, "along_the_path": {"top": {"eV_against_the_top_on_the_structures_mesh": 0.0, "parting_Si2–H3_Å": 1.72, "bonded": "Si to 1 Ni and 1 Si; H to 1 Ni"}, "after": {"eV_against_the_top_on_the_structures_mesh": -0.24, "parting_Si2–H3_Å": 2.91, "bonded": "Si to 1 Ni and 1 Si; H to 1 Ni and 1 Si"}}, "at_the_top": {"bonds_to_the_slab_Å": {"Si2–Ni(s)": [2.39], "Si2–Si(s)": [2.45], "H3–Ni(s)": [1.58]}, "own_bonds_Å": {"I1–Si2": 2.52, "Si2–H3": 1.72, "Si2–H4": 1.6, "Si2–I5": 2.57}, "bader_charge_e": -0.29, "bader_charges_e": {"I1": -0.46, "Si2": 1.53, "H3": -0.4, "H4": -0.53, "I5": -0.44}, "work_function_eV": {"the_layer_alone": 4.2, "with_it": 4.75}, "wavenumbers_cm-1": "11i 27 29 55 62 97 199 291 309 509 537 753 981 1364 1563", "to_the_nearest_spectators_Å": ["H3–H(l) 2.29", "I5–H(l) 2.96"], "structure_Å": "I1 0.00 0.00 3.56; Si2 -1.21 -1.39 1.83; H3 0.16 -2.35 1.44; H4 -2.66 -0.86 1.43; I5 -2.22 -3.27 3.26; Ni(s) -0.16 -2.32 -0.11; Si(s) -0.59 -0.01 -0.09; H(l) 1.54 -3.97 2.26; H(l) -3.37 -5.68 1.99"}}, "notes": ["SiH2I2* is bound differently on the clean face (I to 1 Si), so the two faces' values are of unlike states.", "The clean face's top is no saddle.", "Where a top lies below the reactants or the products, the barrier is only the rise to the higher of those.", "In RPBE the reactant lies above the free molecule at this structure, so barriers and rates from that state mean little there."], "doubts": ["Some of these results are doubtful; see the notes after them."], "notes_on_the_results": {"doubts": ["In rev-vdW-DF2 2 of 7 starts of SiH2I2* didn't stay as they were. The lowest of those became SiHI2* + H*, 0.41 eV below the given state, which may be short-lived.", "On PET-MAD 16 of 56 starts of SiH2I2* broke up, so it may split where it reaches the slab, as most of those starts put it in a ready hole in the layer. Its state is only the lowest that stayed whole.", "In rev-vdW-DF2 1 of 3 starts of SiH2I2* on the clean face didn't stay as they were. The lowest of those became SiH2I* + I*, 1.44 eV below the given state, which may be short-lived.", "In rev-vdW-DF2 1 of 5 starts of SiHI2* didn't stay as they were. The lowest of those became SiHI* + I*, 0.19 eV below the given state, which may be short-lived.", "In rev-vdW-DF2 1 of 5 starts of SiHI2* on the clean face didn't stay as they were. The lowest of those became SiI2* + H*, 0.13 eV below the given state, which may be short-lived."]}, "run_times": ["a search for a fragment's layers with the learned potential PET-MAD (154 atoms): 4,420 s on 16 vCPUs (AMD EPYC).", "anneals by molecular dynamics, and relaxations with a learned potential, and not DFT (106 atoms): 54 s on one shared H100.", "relaxations with a learned potential, and not DFT (106 atoms): 1 s on one shared H100.", "rev-vdW-DF2 relaxation of a slab in our DFT code, 3 runs (106 atoms): 80 to 127 s each on 16 vCPUs (AMD EPYC, Intel Xeon).", "rev-vdW-DF2 single point on a slab in our DFT code, with a search for lower electronic states, 3 runs (106 to 111 atoms): 76 to 421 s each on 16 vCPUs (AMD EPYC, Intel Xeon).", "a search for a fragment's poses with the learned potential PET-MAD (95 atoms): 556 s on 16 vCPUs (AMD EPYC).", "a search for a step's saddles with the learned potential PET-MAD, 2 runs (95 to 111 atoms): 968 to 1,373 s each on 16 vCPUs (AMD EPYC, Intel Xeon).", "a search for a fragment's poses among spectators with the learned potential PET-MAD (111 atoms): 620 s on 16 vCPUs (AMD EPYC).", "rev-vdW-DF2 search for a saddle and its ends in our DFT code, with the learned potential PET-MAD choosing the steps (111 atoms): 2,175 s on 16 vCPUs (AMD EPYC).", "r²SCAN+rVV10 single point on a slab in our DFT code, with a search for lower electronic states, 2 runs (106 to 111 atoms): 193 to 420 s each on 16 vCPUs (AMD EPYC, Intel Xeon).", "optB88-vdW single point on a slab in our DFT code, with a search for lower electronic states, 2 runs (106 to 111 atoms): 52 to 97 s each on 16 vCPUs (AMD EPYC, Intel Xeon).", "RPBE single point on a slab in our DFT code, with a search for lower electronic states, 2 runs (106 to 111 atoms): 72 to 92 s each on 16 vCPUs (AMD EPYC, Intel Xeon).", "rev-vdW-DF2 force constants of an adsorbate by finite differences in our DFT code (111 atoms): 637 s on 16 vCPUs (Intel Xeon)."]}